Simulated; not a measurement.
{"formula": "CaBi2TiO6", "space_group": "R3", "property": "Pockels effect", "method": {"name": "r²SCAN perturbation theory for χ⁽²⁾, the Raman tensors, the Born charges and the vibrations at Γ, in a clamped cell at 0 K and at low optical frequency", "program": "The DFT code, with our own scripts for combining those by Veithen, Gonze and Ghosez's formula", "known_error": "In our tests on ten bulk crystals with gaps over 1.5 eV in r²SCAN, a main entry was typically 16% from the measured one and 0.6 to 1.3 times it, but three or four times off against films of AlN and GaN, and other entries were rougher."}, "notes": ["r is in Voigt's notation, with x along a and z along c. Symmetry gives the entries that aren't listed, and all change sign in the inverted crystal.", "Each largest value is over all polarisations of the light and directions of the field. The field's sense, which isn't given, is the one that makes r positive, and its parts' signs follow that.", "A field E changes the refractive index n by −n³rE/2.", "Where a cation has a lone pair, as Pb, Bi and Sn can, r²SCAN can greatly overstate the polar distortion, as it did in PbTiO₃ and Sn₂P₂S₆.", "The tests that give the known error had no compound of Bi.", "The values leave out spin–orbit coupling.", "The remaining notes are on the crystal's structure and ground state.", "With spin–orbit coupling a gap in r²SCAN is usually too narrow, so it needn't be nearer the real one than the gap without."], "values": {"largest_r_pm_per_V": 13.5, "largest_n3r_pm_per_V": 174, "largest_n3r_over_the_permittivity_along_the_field_pm_per_V": 6.63, "of_the_largest_r": {"light_polarised": "at θ = 45° from z and φ = 5° from x", "field": "at θ = 40° from z and φ = −37° from x", "electrons_part_pm_per_V": 1.3, "ions_part_pm_per_V": 12.2, "clamped_permittivity_along_the_field": 30.1, "vibrations_that_give_most": [{"frequency_cm-1": 153, "part_pm_per_V": 3.84, "kinetic_energy": "58% on O, 19% on Bi, 12% on Ti and 11% on Ca"}, {"frequency_cm-1": 138, "part_pm_per_V": 2.47, "kinetic_energy": "48% on O, 33% on Bi and 14% on Ti"}, {"frequency_cm-1": 80, "part_pm_per_V": 2.33, "kinetic_energy": "88% on Bi"}]}, "of_the_largest_n3r": {"light_polarised": "at θ = 53° from z and φ = 5° from x", "field": "at θ = 43° from z and φ = −37° from x", "refractive_index": 2.358, "r_pm_per_V": 13.3, "electrons_part_pm_per_V": 1.2, "ions_part_pm_per_V": 12.1, "vibrations_that_give_most": [{"frequency_cm-1": 153, "part_pm_per_V": 3.67, "kinetic_energy": "58% on O, 19% on Bi, 12% on Ti and 11% on Ca"}, {"frequency_cm-1": 138, "part_pm_per_V": 2.78, "kinetic_energy": "48% on O, 33% on Bi and 14% on Ti"}]}, "of_the_largest_n3r_over_the_permittivity": {"light_polarised": "at θ = 41° from z and φ = 6° from x", "field": "at θ = 15° from z and φ = −36° from x", "refractive_index": 2.329, "r_pm_per_V": 12.4, "electrons_part_pm_per_V": 1.32, "ions_part_pm_per_V": 11.1, "clamped_permittivity_along_the_field": 23.7, "vibrations_that_give_most": [{"frequency_cm-1": 153, "part_pm_per_V": 4.81, "kinetic_energy": "58% on O, 19% on Bi, 12% on Ti and 11% on Ca"}, {"frequency_cm-1": 272, "part_pm_per_V": 1.64, "kinetic_energy": "48% on O and 34% on Ca"}]}, "r_pm_per_V": {"r33": -12.3, "r13": -8.32, "r51": -4.77, "r41": -4.22, "r11": -4.09, "r22": -2.05}, "electrons_parts_pm_per_V": {"r33": -1.54, "r13": -0.72, "r51": -0.81, "r41": 0.0, "r11": -0.39, "r22": 0.49}, "ions_parts_pm_per_V": {"r33": -10.8, "r13": -7.59, "r51": -3.96, "r41": -4.22, "r11": -3.7, "r22": -2.55}, "refractive_indices_for_light_polarised": {"across c": 2.409, "along c": 2.276}}, "structure": {"cell": {"a": 5.793, "c": 14.543}, "sites": [["Ca", "3a", 0, 0, 0], ["Bi", "3a", 0, 0, 0.2214], ["Bi", "3a", 0, 0, 0.7144], ["Ti", "3a", 0, 0, 0.5031], ["O", "9b", 0.031, 0.7545, 0.6047], ["O", "9b", 0.0951, 0.3396, 0.1125]], "relaxed_in": "r²SCAN", "starting_structure": "a calculated one from the Alexandria database"}, "ground_state": {"method": "r²SCAN", "program": "dft", "energy_above_hull_meV_per_atom": 64, "magnetic_order": "none"}, "notes_on_the_results": {"notes": ["The electrons' response keeps r²SCAN's own gap, which is about 3.4 eV on its k-mesh, though a mesh can miss the band edges. The cell is clamped, as above its acoustic resonances, so the part that a piezoelectric strain adds is left out.", "The remaining notes are on the crystal's structure and ground state.", "Without spin–orbit coupling, a wide gap in r²SCAN of an oxide of Bi is typically within about 10% of the measured edge of absorption."]}, "run_times": {"this_property": ["r²SCAN DFPT Raman tensors and χ⁽²⁾ with their ground state (10 atoms, 3×3×3 k-mesh, 5×5×5 k-mesh for the density and further k-points of its own for the field's response): 34 s on 16 vCPUs (Intel Xeon).", "r²SCAN DFPT Γ-point phonons, permittivity and Born charges with their ground state (10 atoms, 4×4×4 k-mesh, further k-points of its own for the field's response): 33 s on 16 vCPUs (Intel Xeon).", "Together these used 18 vCPU-minutes."]}}